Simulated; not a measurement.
{"formula": "La3Au2In3", "space_group": "P-62m", "property": "relaxed structure and formation energy", "method": {"name": "r²SCAN", "program": "our DFT code", "known_error": "On alloys and other crystals with few anions or none in our tests, it missed measured formation enthalpies by 0.05 eV per atom and volumes by 1.5% on average. Its competing phases and elements may have used any of our builds. Put on one zero, their energies agreed within 0.13 meV per atom in nine of ten, but about one magnetic run in fifty ended in another state."}, "notes": ["A learned potential took the relaxation's first steps, and DFT finished it. No distortion of lower symmetry was looked for, except any that an order of spins or orbitals brings, so the crystal may be unstable against one.", "The values with spin–orbit coupling rest on a further run, with no atom moved. All the others leave it out. In our tests on six compounds, our DFT code and VASP differed by 0.01 eV per atom on average in the coupling's effect on the formation energy.", "The hull is built from a list of measured and predicted phases of these elements, in the same method. Most of those were relaxed by a learned potential and then loosely by DFT, which in a few left the potential's cell as it was.", "In our tests the cohesive energies of 22 transition metals missed by 0.4 eV per atom on average, and a compound carries its elements' errors in proportion.", "The states at the Fermi level are averaged over about 0.1 eV.", "The formation energy is relative to double hcp La, fcc Au and tetragonal In.", "Our list of phases has no other structure of this formula, so none was compared."], "values": {"formation_energy_eV_per_atom": -0.775, "energy_above_hull_meV_per_atom": 45, "cohesive_energy_eV_per_atom": 4.0, "band_gap_eV": 0.0, "states_at_fermi_level_per_eV_per_atom": 0.62, "unenhanced_sommerfeld_coefficient_mJ_per_K2_per_mol_of_atoms": 1.47, "density_g_per_cm3": 8.64, "volume_Å3_per_atom": 27.75, "magnetic_order": "none", "formation_energy_with_spin_orbit_eV_per_atom": -0.789, "band_gap_with_spin_orbit_eV": 0.0, "states_at_fermi_level_with_spin_orbit_per_eV_per_atom": 0.6, "dimensions_of_bonding": 3, "is_polar": false, "nearest_neighbours_Å": {"La–Au": 3.14, "In–In": 3.16}, "neighbours": {"La": "4 Au at 3.14 Å, 6 In (4 at 3.48 and 2 at 3.53 Å) and 2 La at 3.99 Å", "Au": "6 La at 3.14 Å and 3 In at 3.18 Å", "In": "2 In at 3.16 Å, 2 Au at 3.18 Å and 6 La (4 at 3.48 and 2 at 3.53 Å)"}, "shortest_distances_of_other_pairs_Å": {"Au–Au": 3.99}, "lowest_mixture_of_other_formulas": [{"formula": "La2Au2In", "space_group": "P4/mbm", "share_of_atoms": 0.417, "formation_energy_eV_per_atom": -0.899, "structure_is_by_analogy": true}, {"formula": "La3In5", "space_group": "Cmcm", "share_of_atoms": 0.333, "formation_energy_eV_per_atom": -0.686, "structure_is_by_analogy": true}, {"formula": "LaAuIn", "space_group": "P-62m", "share_of_atoms": 0.25, "formation_energy_eV_per_atom": -0.866, "structure_is_from": "the Materials Project"}], "energy_above_that_mixture_meV_per_atom": 45}, "structure": {"cell": {"a": 8.017, "c": 3.988}, "sites": [["La", "3f", 0.4097, 0, 0], ["Au", "2d", "1/3", "2/3", 0.5], ["In", "3g", 0.7726, 0, 0.5]], "relaxed_in": "r²SCAN", "before_relaxation": {"source": "a calculated one from the Alexandria database", "space_group": "P-62m", "cell": {"a": 8.105, "c": 3.937}, "sites": [["La", "3f", 0.4104, 0, 0], ["Au", "2d", "1/3", "2/3", 0.5], ["In", "3g", 0.773, 0, 0.5]]}}, "notes_on_the_results": {"notes": ["No lower state came from starting with parallel or opposed spins."]}, "run_times": {"relaxation_and_ground_state": ["The learned potential PET-MAD, first guess at the structure, which DFT may not use (8 atoms): 11 s on 4 vCPUs (AMD EPYC).", "Our DFT code, r²SCAN single point, 10 runs (8 atoms): from 12 s (225 k-points, light settings) to 33 s (225 k-points, spin-polarised, light settings) on 4 vCPUs (AMD EPYC), summing to 3.2 min.", "Our DFT code, r²SCAN single point, 4 runs (16 atoms, spin-polarised, light settings): from 18 s (5×5×5 k-mesh) to 33 s (162 k-points) on 16 vCPUs (AMD EPYC), summing to 1.8 min.", "Our DFT code, r²SCAN relaxation (8 atoms, 225 k-points, 4 steps): 19 s on 4 vCPUs (AMD EPYC).", "Our DFT code, r²SCAN single point with band energies (8 atoms, 250 k-points, bands at 108 k-points): 38 s on 4 vCPUs (AMD EPYC).", "Our DFT code, r²SCAN single point with density of states (8 atoms, 128 k-points, 1,024-point k-mesh for the density of states): 24 s on 4 vCPUs (AMD EPYC).", "Our DFT code, r²SCAN+SOC single point with density of states (8 atoms, 128 k-points, 1,024-point k-mesh for the density of states): 32 s on 16 vCPUs (AMD EPYC).", "Together these used 55 vCPU-minutes."]}}